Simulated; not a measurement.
{"formula": "BaIn2O4", "space_group": "P2_1/m", "property": "point defect", "of": {"defect": "interstitial In"}, "method": {"name": "DD-RSH-CAM supercell at one k-point, with the atoms held where r²SCAN left them after a search in PBEsol, and corrected for its size", "program": "VASP 6.6.1, with our DFT code for the band gap and the permittivities, and pydefect 0.10.1 for the correction"}, "notes": ["Charges from +3 to +1 were calculated, in a supercell of 70 atoms whose images lie 10.2 Å apart. There, at one mean-value k-point, away from Γ, VASP relaxed eight defect structures with PBEsol, and then, with r²SCAN, the best at each charge that the defect held. A relaxation stops, often at its first step in the second functional, once it is predicted to gain under 4 meV more in the first or 8 meV in the second, and that gain is counted. One that runs out of steps may have up to 50 meV left. The size correction (after Kumagai and Oba) uses a static permittivity of 10.5 to 13.6 by axis.", "Only its likeliest places were calculated, so a lower one may have been missed. Only the nearest neighbours are listed, so longer bonds may be left out.", "In our tests on nine oxides of Zn, Cd or main-group metals, DD-RSH-CAM's gap was always wider than the measured one, by 0.7 eV on average. So this gap may be too wide, and levels may lie nearer one edge or both than is given.", "The remaining notes are on the crystal's structure and ground state.", "The gap in r²SCAN is typically 20 to 30% too narrow, by our tests."], "caution": "Some of these results are doubtful; see the notes after them.", "values": {"host_band_gap_eV": 5.02, "stable_charges": null, "transition_levels": [{"charges": "+3/+1", "above_valence_band_eV": 2.89, "below_conduction_band_eV": 2.13}, {"charges": "+1/0", "above_valence_band_eV": null, "below_conduction_band_eV": null}]}, "structure": {"cell": {"a": 6.379, "b": 4.352, "c": 8.09, "beta": 101.19}, "sites": [["Ba", "2e", 0.2315, 0.25, 0.4267], ["In", "2e", 0.3457, 0.25, 0.8684], ["In", "2e", 0.8442, 0.25, 0.8883], ["O", "2e", 0.0396, 0.25, 0.6946], ["O", "2e", 0.1454, 0.25, 0.0702], ["O", "2e", 0.5593, 0.25, 0.6895], ["O", "2e", 0.6376, 0.25, 0.0693]], "relaxed_in": "r²SCAN", "starting_structure": "a calculated one from the Open Quantum Materials Database"}, "ground_state": {"method": "r²SCAN", "program": "our DFT code", "energy_above_hull_meV_per_atom": 0, "magnetic_order": "none"}, "notes_on_the_results": {"notes": ["VASP then ran DD-RSH-CAM on three of the defect's structures and on the perfect cell, with the atoms held. Those are the states that were stable in r²SCAN or might become so, and the hybrid hasn't tested any other charge. The valence-band top is the perfect cell's highest level, moved by r²SCAN's step from its k-point to the true top, and the gap of 5.0 eV is DD-RSH-CAM's by our DFT code. DD-RSH-CAM's share of exact exchange falls from 100% at short range to 26% at long range, which is the inverse of the crystal's electronic permittivity, and is half way between at 0.4 Å.", "The study in r²SCAN has these doubts. No charge more negative than +1 was calculated. The defect may rearrange again to take more carriers, so which of those are stable isn't known. The hybrid ran only on its structures, so a level beside a charge of 0 isn't settled here either.", "As the Fermi level rises through the gap, the defect's charge seems to go from +3 to +1, then 0. (+3/+1) lies 2.89 eV above the valence-band top and 2.13 eV below the conduction-band bottom. It takes more than one electron at once, but there the charge +2 lies 0.05 eV higher, so near that a negative U isn't shown. (+1/0) is shallow: no supercell had that charge, and a hydrogen-like model with a calculated band mass of 0.34 free-electron masses binds it by roughly 0.03 eV. No negative state was found to be stable in the gap.", "Counting from the valence-band top, the study from r²SCAN's energies, in HSE06's gap of 3.7 eV, has (+3/+1) at 1.96 eV; (+1/0) shallow, about 0.03 eV from the conduction-band bottom by a hydrogen-like model. That puts (+3/+1) 1.74 eV below HSE06's conduction-band bottom. Not all of that study's levels are settled.", "At a charge of +3, it has 5 O at 2.04 to 2.26 Å. At a charge of +1, it has 3 O at 2.10 to 2.48 Å.", "No run was made at a charge of 0, so a deeper state there isn't ruled out. No run was made at a negative charge, since the search stops where PBEsol shows no level of the defect's own for more electrons, so such a state isn't ruled out. No search was made for a distortion that traps its electron on the host's atoms, and one so light is taken to stay free."], "on_the_method": {"known_error": "This sort of defect wasn't checked systematically, but donors' levels deeper than 0.1 eV were 0.4 eV from measured ones on average, and anion vacancies' 0.2 eV."}}, "run_times": {"this_property": ["Our DFT code, r²SCAN DFPT permittivity and Born charges with their ground state (14 atoms, 72 k-points, further k-points of its own for the field's response): 19 s on 16 vCPUs (AMD EPYC).", "Our DFT code, RPA@r²SCAN dielectric matrix at one q-point with its ground state (14 atoms, 2 k-points, 919 empty bands, 150 eV screening cutoff): 17 s on 16 vCPUs (AMD EPYC).", "Our DFT code, DD-RSH-CAM single point (14 atoms, 50 k-points): 54 s on 16 vCPUs (AMD EPYC).", "Our DFT code, DD-RSH-CAM's screened stand-in single point with band energies, 2 runs (14 atoms, 50 k-points, bands at 1 k-point): 56 to 89 s each on 16 vCPUs (AMD EPYC).", "Our DFT code, r²SCAN single point (14 atoms, 48 k-points): 9 s on 4 vCPUs (AMD EPYC).", "Our DFT code, HSE06 single point with band energies (14 atoms, 50 k-points, bands at 1 k-point): 73 s on 16 vCPUs (AMD EPYC).", "Our DFT code, r²SCAN single point with band energies (14 atoms, 80 k-points, bands at 4 k-points): 11 s on 4 vCPUs (AMD EPYC).", "Our DFT code, r²SCAN DFPT Γ-point phonons, permittivity and Born charges with their ground state (14 atoms, 72 k-points, further k-points of its own for the field's response): 38 s on 16 vCPUs (AMD EPYC).", "pydefect, finite-size charge corrections, 14 runs: 2 to 3 s each on 4 vCPUs (AMD EPYC), summing to 34 s.", "Its runs, timed or not, include those on the perfect crystal, and the semilocal search for the defect's structures."]}}